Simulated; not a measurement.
{"formula": "CaN2", "space_group": "I4/mmm", "property": "altermagnetism and spin splitting", "method": {"name": "r²SCAN", "program": "dft", "known_error": "Its classing of a given order agreed with a second analysis for all 137 antiferromagnets in our tests, so it is as sure as the calculated order and structure."}, "caution": "The crystal's structure or ground state is in some doubt; see the notes after the results.", "values": {"is_altermagnet": false, "largest_spin_moment_within_a_sphere_μB": 0.25}, "structure": {"cell": {"a": 3.603, "c": 5.96}, "sites": [["Ca", "2a", 0, 0, 0], ["N", "4e", 0, 0, 0.3943]], "relaxed_in": "r²SCAN", "starting_structure": "a calculated one from the Materials Project"}, "ground_state": {"method": "r²SCAN", "program": "dft", "energy_above_hull_meV_per_atom": 0, "magnetic_order": "antiferromagnetic"}, "notes_on_the_results": {"notes": ["In the calculated order, spins are parallel out to 1.26 Å, and opposed in all of the N–N pairs at 3.07 Å and in none at 3.60 Å. The real crystal's pattern can be another.", "It isn't an altermagnet, since a translation takes one spin's atoms to the other's, which makes the two spins' bands the same at every k-point. None of the orders that were searched is one.", "The remaining notes are on the crystal's structure and ground state.", "Only some starts reach its moments, and DFT often gives such a metal moments that the real one lacks, so this one's may not be real.", "The ground state's bands, in r²SCAN, touch or overlap only slightly, and that functional can close a real gap."]}}